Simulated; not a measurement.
{"material": "amorphous SiO₂/largely crystalline HfO₂ with an oxide layer of 75% Be and 25% Sr", "family": "dipole layers between amorphous silica and largely crystalline hafnia", "design": {"dopant": "Be", "codopant": "Sr", "share": 25}, "added_cations_1e14_per_cm2": {"Be": 5.44, "Sr": 1.81}, "method": "Learned potentials made this structure. NEP89 quenched the two films, and PET-MAD relaxed them, and then, with every mass set to 25 u, melted the middle of the stack at 5000 K, held it at 3200 K for 4.5 ps, cooled it to 1400 K in 9 ps and then to 100 K, and relaxed it. r²SCAN at 500 eV (PAW, Γ point, dipole correction) then relaxed it for up to 12 steps, towards 0.12 eV/Å. Atoms tagged 0 stayed where the potentials put them, and those tagged 2 moved as one body. The undoped stacks' and crystalline oxides' values were calculated beforehand in the DFT code, with the same PAW files. A threshold shift is the vacuum step of a blank, which is the same stack with a layer of HfO₂, less this stack's.", "check_against_measurements": "This method missed its check: for six elements, differences between mean shifts were 0.32 V off, where 0.25 was allowed and predicting no change gives 0.44. That supports a large change's direction, and not its size. The other quantities are unchecked. No measured shift was compared for Be. Measured with Sr alone, in other stacks: the most negative of five caps of unknown dose (Kirsch et al., Applied Physics Letters, 2008), whose shifts were 0.25 to 0.6 V in size (Sivasubramani et al., VLSI Symposium 2007).", "limits": "There is no silicon channel, gate metal or fixed charge, and the layer was put at the interface by hand. The potentials have no explicit long-range electrostatics. PET-MAD's energies favour large dipoles more than r²SCAN's do, so it probably exaggerates differences between layers. The slab's free faces can set its gap. The melt's height is fixed by an assumed volume for each oxide, which the added thickness mostly repeats.", "note": "This is one small glass. Its step scatters from glass to glass by 0.6 to 1.2 V, depending on the layer, so only the mean of many is a prediction. A state's shares are as the DFT code divides it among the atoms, and another division would give other shares.", "zero_of_the_shifts": "The blank only adds HfO₂ to HfO₂, which should shift nothing, yet its vacuum step lies 0.26 ± 0.05 V from that of the stack with no layer, for an unknown cause. So the zero of these shifts is unsure by about that much, and those from the blank were mostly more negative than the measured ones.", "threshold_shift_of_all_cells_V": {"mean": -0.321, "standard_error": 0.072, "cells": 128, "mean_from_the_stack_with_no_layer": -0.056}, "r2SCAN": {"vacuum_step_hafnia_less_silica_eV": -0.546, "slab_gap_eV": 4.428, "highest_filled_state_shares": {"Si": 0.0, "O": 0.95, "Hf": 0.05, "Be": 0.0, "Sr": 0.0}, "lowest_empty_state_shares": {"Si": 0.12, "O": 0.63, "Hf": 0.13, "Be": 0.05, "Sr": 0.08}, "threshold_shift_V": -0.998, "largest_force_left_eV_per_angstrom": 0.111, "dopants": {"Be": {"effective_coordination_number": 3.21, "oxygen_bond_angstrom": 1.586, "share_of_its_oxygens_on_Si": 0.29, "share_of_its_oxygens_on_Hf": 0.57}, "Sr": {"effective_coordination_number": 4.71, "oxygen_bond_angstrom": 2.52, "share_of_its_oxygens_on_Si": 0.44, "share_of_its_oxygens_on_Hf": 0.44}}, "Si_O_Si_bridges": 46, "oxygens_on_one_Si": 4, "O_O_bonds": 0}, "structure_from_the_learned_potentials": {"cell_angstrom": [10.5, 10.5, 28.0], "elements": "Si O Si Si Si O O O O Si O O Si O O O O O Si O O Si O O Si Si O Si O Si O O O O Si O O Si O Si O O O Si Si O Si Si Si O Si O O O Si O O O O O O O O Si O O O O O Si O O Hf O Hf O O O O O O Hf O O O Hf Hf O Hf O O Hf Hf Hf O O Hf O Hf O O Hf Hf Hf O Hf O O O Hf O O Hf Hf Hf O O O O O O Hf O O Hf O O O O O O O O O O Hf O O Hf Hf O O O O O Be Be Be O O O O Sr Be O Be O Sr Be O", "tags": "0000100111000100000111001101100111011011100001101100001110011011110010002212121222122121222221112111211221222211221221211221112222211111121111111111111111111111", "positions_angstrom": [[8.664, 9.329, 6.312], [10.185, 8.838, 6.251], [7.684, 6.596, 6.165], [7.259, 2.282, 8.591], [7.781, 8.904, 11.662], [2.057, 10.131, 6.233], [5.978, 1.662, 7.797], [2.627, 5.736, 11.611], [4.644, 7.28, 12.44], [2.794, 2.383, 9.132], [9.453, 3.037, 5.318], [3.985, 9.291, 7.708], [4.941, 5.082, 6.338], [10.165, 10.315, 9.603], [10.035, 4.465, 7.567], [1.264, 8.725, 8.296], [8.048, 9.364, 7.832], [1.68, 3.224, 8.364], [7.469, 8.053, 8.631], [6.104, 1.417, 11.444], [3.673, 7.462, 9.888], [2.441, 10.203, 12.072], [6.226, 5.941, 5.822], [8.746, 0.332, 5.701], [5.233, 4.39, 9.297], [4.026, 6.495, 11.187], [8.416, 2.32, 7.475], [9.187, 0.742, 10.5], [4.13, 3.218, 9.408], [5.539, 1.998, 6.251], [4.389, 0.881, 5.981], [0.137, 7.78, 14.014], [0.208, 8.164, 11.042], [7.963, 1.338, 9.685], [3.386, 0.126, 7.022], [2.174, 2.012, 10.565], [0.615, 4.917, 10.029], [2.026, 5.938, 6.185], [8.618, 10.302, 11.718], [5.331, 0.074, 11.333], [6.72, 3.692, 9.229], [6.88, 1.986, 5.328], [7.811, 8.13, 5.564], [4.512, 8.522, 9.009], [0.859, 4.606, 8.481], [10.025, 1.956, 11.183], [1.05, 2.15, 11.695], [1.22, 8.806, 6.675], [1.144, 5.076, 11.554], [5.078, 5.355, 10.603], [9.922, 4.499, 5.938], [8.8, 5.603, 5.543], [1.813, 5.718, 7.786], [5.887, 7.891, 8.49], [10.188, 7.473, 12.503], [1.193, 3.629, 12.321], [6.261, 9.326, 12.227], [4.932, 5.23, 7.941], [3.539, 5.602, 5.72], [2.086, 9.833, 10.529], [1.384, 0.874, 12.676], [0.9, 5.006, 5.422], [5.018, 9.766, 9.983], [0.794, 9.158, 9.831], [7.791, 8.238, 10.194], [10.487, 5.902, 12.291], [4.967, 3.49, 6.027], [1.839, 7.519, 5.932], [8.566, 7.871, 12.608], [8.409, 1.913, 5.904], [7.998, 6.759, 7.779], [3.024, 1.074, 8.266], [6.284, 5.172, 21.156], [7.396, 3.422, 20.866], [4.727, 10.468, 18.552], [10.117, 10.419, 20.668], [0.66, 6.912, 16.835], [7.726, 1.672, 22.68], [3.323, 3.239, 16.819], [4.917, 1.669, 22.632], [10.116, 3.414, 20.664], [3.62, 10.419, 22.255], [3.131, 6.93, 17.237], [2.147, 10.418, 20.863], [7.397, 10.424, 20.866], [2.134, 8.726, 17.359], [1.032, 1.669, 21.145], [6.03, 5.112, 19.04], [1.034, 8.669, 21.148], [2.475, 8.67, 22.678], [2.475, 1.672, 22.671], [8.872, 3.419, 22.253], [1.034, 5.168, 21.146], [9.796, 3.364, 18.466], [8.523, 10.106, 16.791], [5.87, 3.614, 16.87], [6.285, 8.673, 21.154], [4.591, 9.285, 14.49], [9.912, 6.892, 18.483], [0.803, 3.35, 17.094], [4.868, 10.422, 20.672], [4.587, 6.889, 18.586], [2.023, 5.174, 17.232], [8.871, 10.421, 22.255], [7.728, 5.17, 22.682], [2.039, 1.671, 17.453], [10.169, 1.67, 22.624], [4.918, 5.17, 22.631], [2.146, 6.919, 20.864], [6.281, 1.672, 21.155], [5.951, 10.132, 16.879], [3.516, 5.034, 18.688], [3.62, 6.918, 22.256], [3.618, 3.419, 22.255], [9.834, 10.388, 18.489], [10.114, 6.918, 20.664], [4.918, 8.669, 22.628], [3.583, 8.773, 18.803], [2.475, 5.169, 22.677], [0.755, 0.025, 16.967], [6.0, 1.656, 18.902], [8.874, 6.919, 22.256], [7.728, 8.675, 22.682], [0.728, 1.628, 19.026], [4.682, 3.357, 18.553], [3.451, 1.656, 18.865], [4.867, 6.919, 20.671], [10.17, 5.167, 22.621], [4.867, 3.419, 20.672], [2.147, 3.421, 20.86], [10.17, 8.664, 22.624], [8.754, 5.158, 18.829], [0.772, 8.649, 18.931], [6.061, 8.702, 19.048], [8.435, 6.877, 16.978], [7.282, 8.555, 17.44], [0.784, 5.25, 18.917], [7.396, 6.923, 20.871], [7.316, 1.628, 16.669], [7.276, 5.185, 17.432], [2.092, 8.45, 15.4], [8.751, 8.63, 18.844], [8.739, 1.586, 18.397], [3.947, 0.283, 12.144], [8.383, 3.533, 16.92], [3.07, 8.885, 14.35], [1.182, 7.145, 15.15], [3.251, 4.874, 14.54], [8.039, 1.523, 14.912], [3.375, 0.021, 16.848], [4.403, 3.982, 14.492], [5.96, 6.892, 17.112], [6.264, 2.549, 13.454], [5.104, 8.542, 13.201], [2.095, 5.609, 15.116], [4.635, 3.079, 15.785], [5.26, 1.576, 15.511], [9.895, 10.219, 14.747], [4.831, 0.007, 15.689], [2.367, 8.951, 13.004]]}, "structure_after_r2SCAN": {"cell_angstrom": [10.5, 10.5, 28.0], "elements": "Si O Si Si Si O O O O Si O O Si O O O O O Si O O Si O O Si Si O Si O Si O O O O Si O O Si O Si O O O Si Si O Si Si Si O Si O O O Si O O O O O O O O Si O O O O O Si O O Hf O Hf O O O O O O Hf O O O Hf Hf O Hf O O Hf Hf Hf O O Hf O Hf O O Hf Hf Hf O Hf O O O Hf O O Hf Hf Hf O O O O O O Hf O O Hf O O O O O O O O O O Hf O O Hf Hf O O O O O Be Be Be O O O O Sr Be O Be O Sr Be O", "tags": "0000100111000100000111001101100111011011100001101100001110011011110010002212121222122121222221112111211221222211221221211221112222211111121111111111111111111111", "positions_angstrom": [[8.664, 9.329, 6.312], [10.185, 8.838, 6.251], [7.684, 6.596, 6.165], [7.259, 2.282, 8.591], [7.848, 8.913, 11.639], [2.057, 10.131, 6.233], [5.978, 1.662, 7.797], [2.513, 5.785, 11.536], [4.563, 7.276, 12.306], [2.799, 2.384, 9.122], [9.453, 3.037, 5.318], [3.985, 9.291, 7.708], [4.941, 5.082, 6.338], [10.203, 10.294, 9.591], [10.035, 4.465, 7.567], [1.264, 8.725, 8.296], [8.048, 9.364, 7.832], [1.68, 3.224, 8.364], [7.469, 8.053, 8.631], [6.119, 1.357, 11.399], [3.615, 7.436, 9.79], [2.416, 10.259, 12.14], [6.226, 5.941, 5.822], [8.746, 0.332, 5.701], [5.23, 4.373, 9.282], [3.938, 6.472, 11.09], [8.416, 2.32, 7.475], [9.22, 0.746, 10.45], [4.152, 3.186, 9.372], [5.539, 1.998, 6.251], [4.389, 0.881, 5.981], [0.288, 7.432, 13.94], [0.232, 8.079, 11.012], [7.973, 1.317, 9.654], [3.386, 0.126, 7.022], [2.203, 2.008, 10.557], [0.56, 4.873, 10.002], [2.026, 5.938, 6.185], [8.664, 10.313, 11.67], [5.329, 0.028, 11.344], [6.728, 3.697, 9.22], [6.88, 1.986, 5.328], [7.811, 8.13, 5.564], [4.512, 8.522, 9.009], [0.859, 4.606, 8.481], [10.044, 1.99, 11.085], [1.051, 2.178, 11.652], [1.22, 8.806, 6.675], [1.069, 5.054, 11.517], [5.003, 5.334, 10.567], [9.922, 4.499, 5.938], [8.8, 5.603, 5.543], [1.813, 5.718, 7.786], [5.887, 7.891, 8.49], [10.202, 7.348, 12.46], [1.198, 3.637, 12.3], [6.312, 9.269, 12.17], [4.932, 5.23, 7.941], [3.539, 5.602, 5.72], [2.078, 9.793, 10.613], [1.371, 0.954, 12.664], [0.9, 5.006, 5.422], [4.991, 9.735, 9.996], [0.817, 9.126, 9.847], [7.845, 8.205, 10.188], [10.277, 5.774, 12.135], [4.967, 3.49, 6.027], [1.839, 7.519, 5.932], [8.645, 7.931, 12.641], [8.409, 1.913, 5.904], [7.998, 6.759, 7.779], [3.024, 1.074, 8.266], [6.513, 4.568, 20.902], [7.624, 2.818, 20.611], [4.938, 9.89, 18.308], [10.346, 9.816, 20.414], [0.859, 6.366, 16.606], [7.955, 1.069, 22.425], [3.471, 2.681, 16.58], [5.146, 1.065, 22.377], [10.345, 2.811, 20.409], [3.848, 9.815, 22.0], [3.313, 6.285, 17.067], [2.376, 9.814, 20.608], [7.626, 9.82, 20.612], [2.356, 8.107, 17.112], [1.261, 1.065, 20.89], [6.245, 4.542, 18.808], [1.263, 8.065, 20.893], [2.704, 8.066, 22.423], [2.703, 1.068, 22.416], [9.1, 2.815, 21.998], [1.262, 4.564, 20.891], [9.97, 2.766, 18.235], [8.735, 9.546, 16.564], [5.931, 3.305, 16.583], [6.513, 8.069, 20.9], [4.681, 9.037, 14.326], [10.114, 6.299, 18.237], [0.949, 2.729, 16.85], [5.097, 9.818, 20.417], [4.805, 6.285, 18.347], [2.224, 4.55, 17.027], [9.1, 9.818, 22.0], [7.957, 4.566, 22.427], [2.245, 1.083, 17.224], [10.398, 1.066, 22.37], [5.147, 4.567, 22.376], [2.375, 6.315, 20.609], [6.51, 1.068, 20.9], [6.165, 9.558, 16.634], [3.705, 4.419, 18.502], [3.849, 6.314, 22.001], [3.846, 2.815, 22.0], [10.076, 9.772, 18.262], [10.343, 6.314, 20.41], [5.146, 8.065, 22.373], [3.804, 8.19, 18.525], [2.704, 4.565, 22.422], [0.989, -0.588, 16.721], [6.234, 1.09, 18.584], [9.102, 6.316, 22.001], [7.956, 8.072, 22.427], [0.952, 1.009, 18.783], [4.892, 2.796, 18.296], [3.672, 1.078, 18.621], [5.095, 6.316, 20.416], [10.398, 4.564, 22.366], [5.095, 2.816, 20.418], [2.376, 2.817, 20.605], [10.398, 8.061, 22.369], [8.965, 4.57, 18.578], [0.993, 8.051, 18.692], [6.282, 8.114, 18.795], [8.641, 6.289, 16.726], [7.496, 7.964, 17.192], [0.985, 4.646, 18.666], [7.625, 6.319, 20.617], [7.559, 0.915, 16.5], [7.463, 4.616, 17.191], [2.475, 7.697, 15.179], [8.962, 8.032, 18.592], [8.968, 0.963, 18.204], [3.96, 0.202, 12.179], [8.487, 2.894, 16.744], [3.168, 8.615, 14.239], [1.387, 6.566, 14.992], [3.339, 4.276, 14.33], [8.275, 0.98, 14.726], [3.587, -0.522, 16.6], [4.516, 3.433, 14.238], [6.155, 6.336, 16.86], [6.602, 2.287, 13.47], [5.207, 8.41, 13.067], [2.188, 5.006, 14.899], [4.802, 2.605, 15.577], [5.516, 1.123, 15.409], [10.194, 9.896, 14.549], [4.998, -0.415, 15.52], [2.155, 9.17, 13.235]]}, "run_times": ["melt and quench of 2 cells with the learned potential PET-MAD, 64 runs (160 atoms): 2,404 to 5,234 s each on 4 vCPUs (AMD EPYC, Intel Xeon).", "r²SCAN relaxation, 128 runs (160 atoms): 104 to 851 s each on 16 vCPUs (AMD EPYC, Intel Xeon).", "HSE06 single point, 4 runs (160 atoms): 372 to 573 s each on 16 vCPUs (AMD EPYC, Intel Xeon)."]}